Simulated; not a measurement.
{"formula": "ScInO3", "space_group": "R-3", "property": "point defect", "of": {"defect": "F on O's site"}, "method": {"name": "r²SCAN supercell at one k-point, searched from several starting structures in PBEsol, corrected for its size, and set against HSE06's band edges", "program": "VASP 6.6.1, with our DFT code for the band edges and the permittivity, and pydefect 0.10.1 for the correction", "known_error": "Twenty donors' levels were 0.15 eV from measured ones on average, but the seven deeper than 0.1 eV were 0.4 off and the worst 1.4; formation energies were 0.5 eV off for Schottky and Frenkel pairs, nearly all in halides, and a like calculation of neutral oxygen vacancies was 0.8 eV off."}, "notes": ["Charges from +1 to −1 were calculated, in a supercell of 60 atoms whose images lie 9.6 Å apart. There, at one mean-value k-point, away from Γ, VASP relaxed eleven defect structures with PBEsol, and then, with r²SCAN, the best at each charge that the defect held. A relaxation stops, often at its first step in the second functional, once it is predicted to gain under 4 meV more in the first or 8 meV in the second, and that gain is counted. One that runs out of steps may have up to 50 meV left. The size correction (after Kumagai and Oba) uses a static permittivity of 14.4 to 16.0 by axis.", "The remaining notes are on the crystal's structure and ground state.", "The gap in r²SCAN is typically 20 to 30% too narrow, by our tests."], "caution": "Some of these results are doubtful; see the notes after them.", "values": {"host_band_gap_eV": 4.88, "stable_charges": null, "transition_levels": [{"charges": "+1/0", "above_valence_band_eV": null, "below_conduction_band_eV": null}, {"charges": "0/-1", "above_valence_band_eV": null, "below_conduction_band_eV": null}], "formation_energy_with_fermi_level_at_valence_band_top_eV": {"+1": -2.76, "0": null, "-1": 6.46}, "formation_energy_with_fermi_level_in_mid_gap_eV": -0.33, "growth_for_these_energies": {"favours_the_defect": "most", "chemical_potentials_from_elements_at_0_K_eV": {"F": -4.12, "O": -3.07}, "in_equilibrium_with": ["the phases into which the crystal would decompose, in its place", "solid In₂O₃ from the Materials Project", "solid Sc₂O₃ from the Materials Project", "solid InO from Alexandria", "solid ScOF from the Materials Project"]}, "unpaired_electrons": {"+1": 0, "0": 1, "-1": 0}}, "structure": {"cell": {"a": 5.418, "c": 14.408}, "sites": [["Sc", "6c", 0, 0, 0.1455], ["In", "6c", 0, 0, 0.3579], ["O", "18f", 0.0082, 0.3029, 0.7519]], "relaxed_in": "r²SCAN", "starting_structure": "a calculated one from the Open Quantum Materials Database"}, "ground_state": {"method": "r²SCAN", "program": "our DFT code", "energy_above_hull_meV_per_atom": 37, "magnetic_order": "none"}, "notes_on_the_results": {"notes": ["Aligned by the mean electrostatic potential, HSE06's valence-band top lies 0.70 eV below r²SCAN's, and its conduction-band bottom 0.27 eV above r²SCAN's, whose gap is 3.91 eV with the supercell's settings. Unless it is said below, a deep level stays put while those edges move, so its depth changes by that edge's shift.", "The charges' crossing (+1/−1) lies 4.61 eV above the valence-band top.", "At a charge of +1, it has 2 Sc at 2.17 to 2.32 Å and 2 In at 2.22 to 2.43 Å, where O had 2 Sc at 2.07 to 2.19 Å and 2 In at 2.13 to 2.26 Å. At a charge of −1, it has 2 Sc at 2.03 to 2.19 Å, 1 In at 2.26 Å and 1 O at 2.46 Å, where O had 2 Sc at 2.07 to 2.19 Å and 2 In at 2.13 to 2.26 Å (of which 1 In is now 2.56 Å away), and lies 0.6 Å off the site. At a charge of 0 the defect has the localised electron. 43% of its orbital is on one In, with 18% in all on two O nearby. The In's 5 bonds to O, of 2.10 to 2.23 Å, lengthen by between 0.08 and 0.17 Å, and its bond to F, of 2.22 Å, lengthens by 0.22 Å.", "These energies put the crystal 37 meV per atom above its competing phases of other formulas, so it is taken as level with them, which narrows the chemical potentials' range or fixes them.", "The following capture's numbers are only for information, and aren't settled, since the energy of one of its two charges isn't. At a charge of 0 the defect can capture a hole from the valence-band top, which frees 4.41 eV. The atoms then move, by 2.6 amu^½ Å in mass-weighted distance, and give 1.25 eV to phonons, so the emission peaks at 3.16 eV. Of that relaxation, 0.33 eV is the correction for the cell's size, mostly for the ions' polarisation beyond it. The motion and its forces are only those within the cell. By the forces that set off that motion, the phonons' mean energy is 52 meV, and so the Huang–Rhys factor is 24. That makes the band 0.60 eV wide at half its height in the cold, and 0.69 eV at 300 K. The two states' parabolas cross 2.0 eV up, which is the classical barrier to capture without light. Any error in HSE06's gap passes into these energies.", "At a charge of 0 the electron is loosely trapped. In our tests such ones came out up to 1.1 eV deeper than in HSE06, so that charge's energy and levels aren't settled.", "These numbers aren't settled, and are only for information. The charges that came out stable are +1, 0 and −1. With the Fermi level at the valence-band top, the formation energy came out at 1.65 eV at a charge of 0. A localised carrier's energy is from an orbital of the distorted cell without it, and moves with its band edge from r²SCAN to HSE06. Counted from the valence-band top, the runs put the level (+1/0) at 4.41 eV and the level (0/−1) at 4.81 eV.", "F₂ and O₂ are taken as no richer than at 1000 K and 1 bar, and all else is at 0 K. With the Fermi level less than 2.76 eV above the valence-band top its energy is below zero, so it would form until it had pushed the Fermi level back.", "Only the nearest neighbours are listed, so longer bonds may be left out. HSE06 often makes so wide a gap too narrow, by a few tenths of an eV or, in the widest, by over 2 eV, so levels may lie further from one edge or both than is given, and one just inside the true gap may be missed. The edges' error also passes into the formation energies of charged states, and of those with a shallow or localised carrier."]}, "run_times": {"this_property": ["Our DFT code, r²SCAN single point (10 atoms, 98 k-points): 6 s on 4 vCPUs (Intel Xeon 6975P-C).", "Our DFT code, HSE06 single point with band energies (10 atoms, 50 k-points, bands at 2 k-points): 25 s on 16 vCPUs (AMD EPYC).", "Our DFT code, r²SCAN single point with band energies (10 atoms, 196 k-points, bands at 4 k-points): 4 s on 4 vCPUs (AMD EPYC 9R45).", "Our DFT code, r²SCAN DFPT Γ-point phonons, permittivity and Born charges with their ground state (10 atoms, 98 k-points, further k-points of its own for the field's response): 34 s on 4 vCPUs (Intel Xeon Platinum 8488C).", "pydefect, finite-size charge corrections, 16 runs: 2 to 3 s each on 4 vCPUs (AMD EPYC), summing to 43 s.", "Its runs, timed or not, include those on the perfect crystal, and any on an element, but not those behind its hull of competing phases."]}}